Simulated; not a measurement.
{"formula": "RbK2SnSb3", "space_group": "Cm", "property": "orbital make-up of the electronic states", "method": {"name": "r²SCAN+rVV10, with Löwdin's projections of the states", "program": "our DFT code", "known_error": "In our tests on 61 crystals, our DFT code and VASP agreed within 0.05 eV on a centre and 1 point on a share nine times in ten, but another choice of orbitals often changes a share by 10 to 60% of itself, and typically moves a centre by 0.1 eV, or by 0.3 for an early metal's d and 0.7 for a metal's p."}, "notes": ["Our DFT code projects the states on free atoms' orbitals, made orthogonal by Löwdin's method, and our own script averages over energy, so counts and shares are approximate.", "A shell's centre is the mean energy of the middle 80% of its filled states, over all its element's atoms, and its marks are the means around their 10% and 90% points. Its count includes its share of the bonds, so a formally empty shell has one too.", "Energies are from the Fermi level, and states are counted down to −17 eV. A shell may have gaps between its marks, so its centre is a mean and needn't be a level. Weight in a distant band can pull a mark far out, and the centre too.", "Densities of states are of both spins, and are converged to about 5%, except beside narrow peaks and in dips. Those at the Fermi level are averaged over about 0.1 eV, so beside a steep edge they take in its tail.", "The empty d shells of Rb and K aren't projected on, though those of Ca, Sr and Ba are. So the other atoms' figures take in part of that weight, and can read up to about a fifth higher than they would beside one of those three.", "The rest of the states lies in shells that aren't named, such as most elements' outer s, or in no orbital, as between the atoms. Most metals' empty p shells aren't projected on, so their neighbours' counts and shares take in part of that weight.", "These states are calculated without spin–orbit coupling, which would split Rb 4p, Sb 5p and Sn 5p."], "caution": "The crystal's structure or ground state is in some doubt; see the notes after the results.", "structure": {"cell": {"a": 17.741, "b": 4.305, "c": 7.076, "beta": 96.59}, "sites": [["Rb", "2a", 0, 0, 0], ["K", "2a", 0.2897, 0, 0.7381], ["K", "2a", 0.703, 0, 0.2461], ["Sn", "2a", 0.0862, 0, 0.4903], ["Sb", "2a", 0.3663, 0, 0.2523], ["Sb", "2a", 0.6276, 0, 0.7503], ["Sb", "2a", 0.9207, 0, 0.5009]], "relaxed_in": "r²SCAN+rVV10", "starting_structure": "a calculated one, made by putting other elements into a structure from the Materials Project or the Crystallography Open Database and relaxing it with the learned potential PET-OMat"}, "values": {"filled_shells": {"Rb 4p": {"electrons_per_atom": 6.0, "centre_eV": -12.46, "lower_mark_eV": -12.5, "upper_mark_eV": -12.3}, "K 3p": {"electrons_per_atom": 6.0, "centre_eV": -15.46, "lower_mark_eV": -15.6, "upper_mark_eV": -15.4}, "Sn 5s": {"electrons_per_atom": 1.6, "centre_eV": -7.16, "lower_mark_eV": -10.2, "upper_mark_eV": -3.1}, "Sn 5p": {"electrons_per_atom": 2.7, "centre_eV": -2.76, "lower_mark_eV": null, "upper_mark_eV": -1.1}, "Sb 5s": {"electrons_per_atom": 1.7, "centre_eV": -9.4, "lower_mark_eV": -11.5, "upper_mark_eV": -6.0}, "Sb 5p": {"electrons_per_atom": 3.8, "centre_eV": -2.57, "lower_mark_eV": -5.8, "upper_mark_eV": -1.1}}, "states_at_the_fermi_level_per_eV_per_atom": 0.015, "mean_states_per_eV_per_atom_in_ranges_from_the_fermi_level": {"−1.5 to 0 eV": 0.35, "−0.3 to 0 eV": 0.033, "0 to 0.3 eV": 0.043, "0 to 1.5 eV": 0.43}, "shares_at_the_fermi_level_percent": {"Sb 5p": 69, "Sn 5p": 9, "Sb 5s": 8, "Sn 5s": 2, "the rest": 12}, "states_at_the_fermi_level_per_eV_per_atom_of_its_element": {"Sn 5s": 0.002, "Sn 5p": 0.01, "Sb 5s": 0.003, "Sb 5p": 0.025}}, "ground_state": {"method": "r²SCAN+rVV10", "program": "our DFT code", "energy_above_hull_meV_per_atom": 18, "magnetic_order": "none"}, "notes_on_the_results": {"notes": ["Part of Sn 5p lies far down, among the s bands, which pull its lower mark down to −8.0 eV, so that isn't given as a value.", "Within 1.5 eV of the Fermi level the density of states, per eV and atom and averaged over about 0.1 eV, is highest (0.98) at +1.40 eV. Within 1.5 eV of the Fermi level it is lowest (0.011) at +0.05 eV.", "The remaining notes are on the crystal's structure and ground state.", "The ground state's bands, in r²SCAN+rVV10, touch or overlap only slightly, and that functional can close a real gap."]}, "run_times": {"this_property": ["Our DFT code, r²SCAN+rVV10 single point with density of states (7 atoms, 196 k-points, 2,560-point k-mesh for the density of states): 2.9 min on 16 vCPUs (Intel Xeon)."]}}